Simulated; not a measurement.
{"formula": "Tl3SmY2Se6", "space_group": "C2/m", "property": "effective masses", "method": {"name": "r²SCAN+rVV10 without spin–orbit coupling or phonons, as the bare bands' conductivity masses, averaged over each edge's carriers at 300 K", "program": "Our DFT code and BoltzTraP2 26.3.1", "known_error": "We have no test with 4f electrons in the core, and in our tests against HSE06 with spin–orbit coupling, r²SCAN's mean masses were 8% off for the electrons of 12 semiconductors and 13% off for the holes of nine, which were mostly too light."}, "notes": ["A carrier's mass is the harmonic mean over directions.", "The distance to the next band is the least at one k-point, among the states within 0.1 eV of the edge.", "Spin–orbit coupling on its heavy atoms can change the masses markedly.", "Real 4f levels, which are left out, can lie within the gap, and then take the place of a band edge.", "Coordinates of k are in the reciprocal axes of the conventional cell.", "The remaining notes are on the crystal's structure and ground state.", "Sm is calculated as trivalent, with its 4f electrons held in the core, so their moment and levels are left out. Its PAW file is pslibrary's, regenerated with an added f projector that was set by agreement with VASP.", "Sm's empty 4f level may really lie below the conduction band, and narrow the gap.", "The gap in r²SCAN+rVV10 is typically 20 to 30% too narrow, by our tests.", "The ground state's values with spin–orbit coupling are our DFT code's without it, plus the changes that VASP finds in r²SCAN, since our DFT code can't add it with our PAW files that hold 4f electrons in the core."], "structure": {"cell": {"a": 7.218, "b": 12.5, "c": 8.054, "beta": 107.38}, "sites": [["Tl", "2a", 0, 0, 0], ["Tl", "4g", 0, 0.3346, 0], ["Sm", "2d", 0, 0.5, 0.5], ["Y", "4h", 0, 0.1668, 0.5], ["Se", "4i", 0.2307, 0, 0.7068], ["Se", "8j", 0.2384, 0.331, 0.7082]], "relaxed_in": "r²SCAN+rVV10", "starting_structure": "a calculated one from the Alexandria database"}, "values": {"electron_mass_mₑ": 0.77, "electron_masses_by_direction_mₑ": {"along a": 0.52, "along b": 0.55, "normal to the ab plane": 6.3}, "electron_density_of_states_mass_mₑ": 3.3, "effective_density_of_conduction_states_at_300_K_per_cm3": 1.5e+20, "conduction_bottom_at": "zone-boundary point k = (0.5, 0.5, −0.5)", "distance_to_the_next_conduction_band_eV": 0.08, "hole_mass_mₑ": 0.28, "hole_masses_by_direction_mₑ": {"normal to the ab plane": 0.17, "along a": 0.43, "along b": 0.43}, "hole_density_of_states_mass_mₑ": 0.3, "effective_density_of_valence_states_at_300_K_per_cm3": 4.2e+18, "valence_top_at": "zone-boundary point k = (0, 0, 0.5)", "distance_to_the_next_valence_band_eV": 1.03}, "ground_state": {"method": "r²SCAN+rVV10", "program": "our DFT code", "energy_above_hull_meV_per_atom": 1, "magnetic_order_without_4f_moments": "none"}, "run_times": {"this_property": ["Our DFT code, r²SCAN+rVV10 single point with band energies, 6 runs (12 atoms, 24 k-points): from 12 s (bands at 55 k-points) to 46 s (bands at 320 k-points) on 16 vCPUs (Intel Xeon), summing to 3.0 min.", "BoltzTraP2, band interpolation and Boltzmann transport (12 atoms, 5 bands, 698 irreducible k-points): 25 s on 4 vCPUs (Intel Xeon).", "Together these used 49 vCPU-minutes."]}}